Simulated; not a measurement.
{"formula": "K3ClF2", "space_group": "Immm", "property": "Bader charges", "method": {"name": "r²SCAN+rVV10, with Bader's analysis of the density", "program": "our DFT code", "known_error": "In our tests on over 100 crystals, our DFT code's and VASP's mean charges of an element differed by 0.01 e in the median, and by about 0.3 e at most, in perchlorates, where our DFT code's match a calculation with all the electrons."}, "notes": ["A Bader charge is not an oxidation state: in a salt it's usually smaller, and in an alloy it also counts how the atoms share the space.", "Our own script averages the atoms' charges, and gives any maximum of the density on a bond between two like atoms of a non-metal or metalloid to those atoms.", "The remaining notes are on the crystal's structure and ground state.", "The gap of a halide in r²SCAN+rVV10 is typically 25 to 35% too narrow, by our tests."], "structure": {"cell": {"a": 4.024, "b": 5.169, "c": 13.375}, "sites": [["K", "2a", 0, 0, 0], ["K", "4j", 0.5, 0, 0.3077], ["Cl", "2c", 0.5, 0.5, 0], ["F", "4i", 0, 0, 0.1886]], "relaxed_in": "r²SCAN+rVV10", "starting_structure": "a calculated one from the Alexandria database"}, "values": {"mean_charges_e": {"K": 0.86, "Cl": -0.85, "F": -0.87}, "mean_basin_volumes_Å3": {"K": 20.4, "Cl": 38.4, "F": 19.1}}, "ground_state": {"method": "r²SCAN+rVV10", "program": "our DFT code", "energy_above_hull_meV_per_atom": 38, "magnetic_order": "none"}, "run_times": {"this_property": ["Our DFT code, r²SCAN+rVV10 single point with Bader charges (6 atoms, 288 k-points): 17 s on 4 vCPUs (Intel Xeon)."]}}